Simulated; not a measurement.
{"material": "monolayer PdSe₂ on RuAl(110)", "family": "contacts to monolayer semiconductors", "design": {"channel": "PdSe2", "contact": "RuAl", "face": null}, "system": "monolayer PdSe₂ on RuAl(110)", "channel": "PdSe₂", "contact": "RuAl", "contact_structure": "B2", "contact_face": "(110)", "method": "One unstrained sheet on a slab of the contact, relaxed in r²SCAN+rVV10 by our DFT code, with 0.1 eV of Gaussian smearing, from a structure that the learned potential PET-MAD had chosen and relaxed. The free sheet's HSE06 band edges, with spin–orbit shifts from r²SCAN in VASP, are placed by the electrostatic potential at the sheet's innermost atoms. The values are the cells' weighted mean.", "check_against_measurements": {"summary": "Against published spectra of 18 monolayers on clean conductors (such as those of Bruix et al.), hole barriers were 0.20 eV off (root mean square, and 0.64 at worst), and the change from one channel to another 0.13 eV off, while three monolayer transistors' electron barriers (Xing et al. and Liu et al.) were 0.16 to 0.63 eV under the calculated ones. The change from one contact to another is much less sure: in those spectra it was 0.23 eV off, no better than predicting no change (0.20), and in devices, mostly of thicker flakes that were calculated as one sheet, it was 0.34 eV off against 0.42, a gain that rests on one laboratory's series, with only 5 of 14 large calculated changes measured at half their size or more. One more measured contact gave no result, as its relaxation didn't settle. A later comparison, with one spectrum each of MoSSe, WSSe, PtTe₂, phosphorene, arsenene and PbI₂ (such as that of Sakano et al.), was worse: their hole barriers were 0.38 eV off (0.73 for phosphorene), and a change of channel 0.41 eV, against 0.73 for predicting none. Beyond those, only the dichalcogenides of Mo and W, PtSe₂, InSe and GaSe were compared. The other properties, the metallic compounds and most of the other contacts weren't.", "properties": {"electron barrier": {"bar": "missed, with an error of 0.23 eV in a change of contact in spectra, against 0.20 for predicting no change, though it met the bar in devices and, over all the spectra, for a change of channel", "least_change_taken_as_resolved": "0.45 eV"}, "hole barrier": {"bar": "missed, with an error of 0.23 eV in a change of contact in spectra, against 0.20 for predicting no change, though it met the bar in devices and, over all the spectra, for a change of channel", "least_change_taken_as_resolved": "0.45 eV"}}, "failed": {"a barrier's change between two contacts, against spectra": "an error in a change of 0.23 eV, against a bar of 0.40 and 0.20 for predicting no change, though it beat that against devices"}}, "limits": "This is an ideal, clean and static contact to an undoped sheet, unlike a metal that is evaporated straight onto one. The free sheet's edges are moved rigidly, which leaves out the contact's screening of the gap and the mixing of their states. Barriers read from transistors can be far lower. Only pure Fe, Co and Ni have spin, and no charge density wave is looked for, though a contact's free top layer can relax into one. The sheet can shift one thin slab's work function by up to about 0.3 eV.", "caution": "Some of these results are doubtful; see the notes after them.", "definitions": "The electron barrier is the sheet's conduction edge less the Fermi level, and the hole barrier the Fermi level less its valence edge. The spacing is between the two facing planes of atoms. The work of separation parts the two without letting either relax.", "free_sheet": {"structure": "pentagonal", "lattice_A": [5.642, 5.847], "ionisation_energy_eV": 5.971, "electron_affinity_eV": 3.726}, "values": {"electron_barrier_eV": 0.879, "hole_barrier_eV": 1.366, "work_function_of_slab_underside_eV": 4.836, "vacuum_level_change_on_adding_sheet_eV": 0.322, "rigid_work_of_separation_J_per_m2": 4.389, "spacing_between_outer_planes_A": 2.11}, "cells": [{"contact_thickness": "5 planes", "contact_strains": [0.0052, -0.0178], "area_A2": 98.95, "weight": 0.5, "values": {"electron_barrier_eV": 0.882, "hole_barrier_eV": 1.363, "work_function_of_slab_underside_eV": 4.834, "vacuum_level_change_on_adding_sheet_eV": 0.316, "rigid_work_of_separation_J_per_m2": 4.397, "spacing_between_outer_planes_A": 2.112}, "largest_force_eV_per_A": 0.02, "structure_from_learned_potential": {"cell_A": [[0.0, 5.847, 0.0], [-16.925, 0.0, 0.0], [0.0, 0.0, 27.174]], "symbols": ["Se", "Se", "Pd", "Pd", "Se", "Se", "Se", "Se", "Pd", "Pd", "Se", "Se", "Se", "Se", "Pd", "Pd", "Se", "Se", "Ru", "Ru", "Ru", "Ru", "Ru", "Ru", "Ru", "Ru", "Al", "Al", "Al", "Al", "Al", "Al", "Al", "Al", "Ru", "Ru", "Ru", "Ru", "Ru", "Ru", "Ru", "Ru", "Al", "Al", "Al", "Al", "Al", "Al", "Al", "Al", "Ru", "Ru", "Ru", "Ru", "Ru", "Ru", "Ru", "Ru", "Al", "Al", "Al", "Al", "Al", "Al", "Al", "Al", "Ru", "Ru", "Ru", "Ru", "Ru", "Ru", "Ru", "Ru", "Al", "Al", "Al", "Al", "Al", "Al", "Al", "Al", "Ru", "Ru", "Ru", "Ru", "Ru", "Ru", "Ru", "Ru", "Al", "Al", "Al", "Al", "Al", "Al", "Al", "Al"], "positions_A": [[-13.378, -0.329, 17.829], [-12.071, 2.595, 17.867], [-11.011, 0.365, 17.614], [-7.014, 4.134, 17.941], [-9.408, 4.28, 17.621], [-8.807, 1.481, 17.628], [-7.046, 0.306, 20.174], [-6.254, 2.509, 19.888], [-6.394, 1.036, 17.751], [-2.11, 3.77, 17.742], [-4.606, 4.407, 17.571], [-3.909, 1.482, 17.593], [-2.3, -0.482, 19.878], [-1.393, 3.232, 20.163], [-1.512, 1.046, 17.927], [2.485, 3.272, 17.598], [0.274, 4.396, 17.616], [0.878, 1.352, 17.627], [-12.658, 2.88, 15.55], [-8.508, 2.928, 15.686], [-4.179, 2.966, 15.676], [0.007, 2.895, 15.747], [-12.727, -0.048, 15.534], [-8.476, -0.024, 15.757], [-4.282, 0.05, 15.676], [0.046, 0.008, 15.673], [-14.787, 4.381, 15.338], [-10.646, 4.378, 15.349], [-6.379, 4.384, 15.391], [-2.097, 4.43, 15.341], [-14.743, 1.456, 15.358], [-10.613, 1.454, 15.337], [-6.363, 1.497, 15.323], [-2.086, 1.466, 15.393], [-14.809, 2.923, 13.357], [-10.578, 2.923, 13.357], [-6.347, 2.923, 13.357], [-2.116, 2.923, 13.357], [-14.809, 0.0, 13.357], [-10.578, 0.0, 13.357], [-6.347, 0.0, 13.357], [-2.116, 0.0, 13.357], [0.0, 4.385, 13.352], [-12.694, 4.385, 13.352], [-8.462, 4.385, 13.352], [-4.231, 4.385, 13.352], [0.0, 1.462, 13.352], [-12.694, 1.462, 13.352], [-8.462, 1.462, 13.352], [-4.231, 1.462, 13.352], [0.0, 2.923, 11.224], [-12.694, 2.923, 11.224], [-8.462, 2.923, 11.224], [-4.231, 2.923, 11.224], [0.0, 0.0, 11.224], [-12.694, 0.0, 11.224], [-8.462, 0.0, 11.224], [-4.231, 0.0, 11.224], [-2.116, 4.385, 11.231], [-14.809, 4.385, 11.231], [-10.578, 4.385, 11.231], [-6.347, 4.385, 11.231], [-2.116, 1.462, 11.231], [-14.809, 1.462, 11.231], [-10.578, 1.462, 11.231], [-6.347, 1.462, 11.231], [-2.116, 2.923, 9.12], [-14.809, 2.923, 9.12], [-10.578, 2.923, 9.12], [-6.347, 2.923, 9.12], [-2.116, 0.0, 9.12], [-14.809, 0.0, 9.12], [-10.578, 0.0, 9.12], [-6.347, 0.0, 9.12], [-4.231, 4.385, 9.099], [0.0, 4.385, 9.099], [-12.694, 4.385, 9.099], [-8.462, 4.385, 9.099], [-4.231, 1.462, 9.099], [0.0, 1.462, 9.099], [-12.694, 1.462, 9.099], [-8.462, 1.462, 9.099], [-4.231, 2.923, 7.0], [0.0, 2.923, 7.0], [-12.694, 2.923, 7.0], [-8.462, 2.923, 7.0], [-4.231, 0.0, 7.0], [0.0, 0.0, 7.0], [-12.694, 0.0, 7.0], [-8.462, 0.0, 7.0], [-6.347, 4.385, 7.02], [-2.116, 4.385, 7.02], [-14.809, 4.385, 7.02], [-10.578, 4.385, 7.02], [-6.347, 1.462, 7.02], [-2.116, 1.462, 7.02], [-14.809, 1.462, 7.02], [-10.578, 1.462, 7.02]]}, "structure_after_dft": {"cell_A": [[0.0, 5.847, 0.0], [-16.925, 0.0, 0.0], [0.0, 0.0, 27.174]], "symbols": ["Se", "Se", "Pd", "Pd", "Se", "Se", "Se", "Se", "Pd", "Pd", "Se", "Se", "Se", "Se", "Pd", "Pd", "Se", "Se", "Ru", "Ru", "Ru", "Ru", "Ru", "Ru", "Ru", "Ru", "Al", "Al", "Al", "Al", "Al", "Al", "Al", "Al", "Ru", "Ru", "Ru", "Ru", "Ru", "Ru", "Ru", "Ru", "Al", "Al", "Al", "Al", "Al", "Al", "Al", "Al", "Ru", "Ru", "Ru", "Ru", "Ru", "Ru", "Ru", "Ru", "Al", "Al", "Al", "Al", "Al", "Al", "Al", "Al", "Ru", "Ru", "Ru", "Ru", "Ru", "Ru", "Ru", "Ru", "Al", "Al", "Al", "Al", "Al", "Al", "Al", "Al", "Ru", "Ru", "Ru", "Ru", "Ru", "Ru", "Ru", "Ru", "Al", "Al", "Al", "Al", "Al", "Al", "Al", "Al"], "positions_A": [[-13.413, -0.346, 17.784], [-11.973, 2.578, 17.786], [-10.951, 0.271, 17.561], [-6.466, 2.878, 17.614], [-9.077, 4.356, 17.556], [-8.619, 1.476, 17.651], [-6.078, 0.337, 20.12], [-6.058, 2.631, 20.113], [-6.523, 0.035, 17.632], [-1.94, 2.955, 17.631], [-4.525, 4.404, 17.61], [-3.936, 1.48, 17.61], [-2.389, -0.293, 20.112], [-2.393, 3.259, 20.12], [-1.999, -0.048, 17.614], [2.49, 3.195, 17.561], [0.156, 4.4, 17.652], [0.619, 1.433, 17.555], [-12.662, 2.878, 15.507], [-8.49, 2.923, 15.659], [-4.227, 2.93, 15.666], [0.059, 2.935, 15.683], [-12.725, -0.045, 15.506], [-8.521, 0.011, 15.683], [-4.235, 0.007, 15.665], [0.028, -0.0, 15.659], [-14.772, 4.391, 15.32], [-10.636, 4.372, 15.367], [-6.39, 4.389, 15.374], [-2.104, 4.382, 15.369], [-14.751, 1.449, 15.367], [-10.615, 1.468, 15.32], [-6.358, 1.458, 15.369], [-2.072, 1.466, 15.374], [-14.809, 2.923, 13.356], [-10.578, 2.923, 13.356], [-6.347, 2.923, 13.356], [-2.116, 2.923, 13.356], [-14.809, 0.0, 13.356], [-10.578, 0.0, 13.356], [-6.347, 0.0, 13.356], [-2.116, 0.0, 13.356], [0.0, 4.385, 13.359], [-12.694, 4.385, 13.359], [-8.462, 4.385, 13.359], [-4.231, 4.385, 13.359], [0.0, 1.462, 13.359], [-12.694, 1.462, 13.359], [-8.462, 1.462, 13.359], [-4.231, 1.462, 13.359], [0.0, 2.923, 11.247], [-12.694, 2.923, 11.247], [-8.462, 2.923, 11.247], [-4.231, 2.923, 11.247], [0.0, 0.0, 11.247], [-12.694, 0.0, 11.247], [-8.462, 0.0, 11.247], [-4.231, 0.0, 11.247], [-2.116, 4.385, 11.231], [-14.809, 4.385, 11.231], [-10.578, 4.385, 11.231], [-6.347, 4.385, 11.231], [-2.116, 1.462, 11.231], [-14.809, 1.462, 11.231], [-10.578, 1.462, 11.231], [-6.347, 1.462, 11.231], [-2.116, 2.923, 9.128], [-14.809, 2.923, 9.128], [-10.578, 2.923, 9.128], [-6.347, 2.923, 9.128], [-2.116, 0.0, 9.128], [-14.809, 0.0, 9.128], [-10.578, 0.0, 9.128], [-6.347, 0.0, 9.128], [-4.231, 4.385, 9.141], [0.0, 4.385, 9.141], [-12.694, 4.385, 9.141], [-8.462, 4.385, 9.141], [-4.231, 1.462, 9.141], [0.0, 1.462, 9.141], [-12.694, 1.462, 9.141], [-8.462, 1.462, 9.141], [-4.231, 2.923, 7.025], [0.0, 2.923, 7.025], [-12.694, 2.923, 7.025], [-8.462, 2.923, 7.025], [-4.231, 0.0, 7.025], [0.0, 0.0, 7.025], [-12.694, 0.0, 7.025], [-8.462, 0.0, 7.025], [-6.347, 4.385, 7.026], [-2.116, 4.385, 7.026], [-14.809, 4.385, 7.026], [-10.578, 4.385, 7.026], [-6.347, 1.462, 7.026], [-2.116, 1.462, 7.026], [-14.809, 1.462, 7.026], [-10.578, 1.462, 7.026]]}}, {"contact_thickness": "6 planes", "contact_strains": [0.0052, -0.0178], "area_A2": 98.95, "weight": 0.5, "values": {"electron_barrier_eV": 0.875, "hole_barrier_eV": 1.37, "work_function_of_slab_underside_eV": 4.837, "vacuum_level_change_on_adding_sheet_eV": 0.328, "rigid_work_of_separation_J_per_m2": 4.382, "spacing_between_outer_planes_A": 2.108}, "largest_force_eV_per_A": 0.037, "structure_from_learned_potential": {"cell_A": [[0.0, 5.847, 0.0], [-16.925, 0.0, 0.0], [0.0, 0.0, 29.273]], "symbols": ["Se", "Se", "Pd", "Pd", "Se", "Se", "Se", "Se", "Pd", "Pd", "Se", "Se", "Se", "Se", "Pd", "Pd", "Se", "Se", "Ru", "Ru", "Ru", "Ru", "Ru", "Ru", "Ru", "Ru", "Al", "Al", "Al", "Al", "Al", "Al", "Al", "Al", "Ru", "Ru", "Ru", "Ru", "Ru", "Ru", "Ru", "Ru", "Al", "Al", "Al", "Al", "Al", "Al", "Al", "Al", "Ru", "Ru", "Ru", "Ru", "Ru", "Ru", "Ru", "Ru", "Al", "Al", "Al", "Al", "Al", "Al", "Al", "Al", "Ru", "Ru", "Ru", "Ru", "Ru", "Ru", "Ru", "Ru", "Al", "Al", "Al", "Al", "Al", "Al", "Al", "Al", "Ru", "Ru", "Ru", "Ru", "Ru", "Ru", "Ru", "Ru", "Al", "Al", "Al", "Al", "Al", "Al", "Al", "Al", "Ru", "Ru", "Ru", "Ru", "Ru", "Ru", "Ru", "Ru", "Al", "Al", "Al", "Al", "Al", "Al", "Al", "Al"], "positions_A": [[-13.495, -0.316, 19.922], [-12.17, 2.637, 20.018], [-11.119, 0.411, 19.792], [-7.033, 4.15, 20.087], [-9.435, 4.333, 19.708], [-8.896, 1.492, 19.729], [-6.961, 0.132, 22.254], [-6.275, 2.387, 22.019], [-6.481, 1.054, 19.842], [-1.972, 2.978, 19.75], [-4.623, 4.32, 19.679], [-3.982, 1.465, 19.758], [-2.452, -0.427, 22.273], [-1.979, 3.158, 22.268], [-2.052, -0.052, 19.784], [2.371, 3.217, 19.656], [0.127, 4.425, 19.75], [0.533, 1.45, 19.686], [-12.683, 2.882, 17.675], [-8.5, 2.928, 17.802], [-4.183, 2.903, 17.77], [0.036, 2.939, 17.776], [-12.734, -0.032, 17.65], [-8.476, -0.014, 17.859], [-4.243, 0.002, 17.798], [0.005, 0.007, 17.75], [-14.778, 4.399, 17.453], [-10.666, 4.378, 17.464], [-6.367, 4.386, 17.53], [-2.119, 4.396, 17.514], [-14.777, 1.455, 17.496], [-10.62, 1.46, 17.466], [-6.355, 1.486, 17.436], [-2.064, 1.465, 17.516], [-14.809, 2.923, 15.476], [-10.578, 2.923, 15.476], [-6.347, 2.923, 15.476], [-2.116, 2.923, 15.476], [-14.809, 0.0, 15.476], [-10.578, 0.0, 15.476], [-6.347, 0.0, 15.476], [-2.116, 0.0, 15.476], [0.0, 4.385, 15.47], [-12.694, 4.385, 15.47], [-8.462, 4.385, 15.47], [-4.231, 4.385, 15.47], [0.0, 1.462, 15.47], [-12.694, 1.462, 15.47], [-8.462, 1.462, 15.47], [-4.231, 1.462, 15.47], [0.0, 2.923, 13.354], [-12.694, 2.923, 13.354], [-8.462, 2.923, 13.354], [-4.231, 2.923, 13.354], [0.0, 0.0, 13.354], [-12.694, 0.0, 13.354], [-8.462, 0.0, 13.354], [-4.231, 0.0, 13.354], [-2.116, 4.385, 13.343], [-14.809, 4.385, 13.343], [-10.578, 4.385, 13.343], [-6.347, 4.385, 13.343], [-2.116, 1.462, 13.343], [-14.809, 1.462, 13.343], [-10.578, 1.462, 13.343], [-6.347, 1.462, 13.343], [-2.116, 2.923, 11.214], [-14.809, 2.923, 11.214], [-10.578, 2.923, 11.214], [-6.347, 2.923, 11.214], [-2.116, 0.0, 11.214], [-14.809, 0.0, 11.214], [-10.578, 0.0, 11.214], [-6.347, 0.0, 11.214], [-4.231, 4.385, 11.239], [0.0, 4.385, 11.239], [-12.694, 4.385, 11.239], [-8.462, 4.385, 11.239], [-4.231, 1.462, 11.239], [0.0, 1.462, 11.239], [-12.694, 1.462, 11.239], [-8.462, 1.462, 11.239], [-4.231, 2.923, 9.121], [0.0, 2.923, 9.121], [-12.694, 2.923, 9.121], [-8.462, 2.923, 9.121], [-4.231, 0.0, 9.121], [0.0, 0.0, 9.121], [-12.694, 0.0, 9.121], [-8.462, 0.0, 9.121], [-6.347, 4.385, 9.092], [-2.116, 4.385, 9.092], [-14.809, 4.385, 9.092], [-10.578, 4.385, 9.092], [-6.347, 1.462, 9.092], [-2.116, 1.462, 9.092], [-14.809, 1.462, 9.092], [-10.578, 1.462, 9.092], [-6.347, 2.923, 7.0], [-2.116, 2.923, 7.0], [-14.809, 2.923, 7.0], [-10.578, 2.923, 7.0], [-6.347, 0.0, 7.0], [-2.116, 0.0, 7.0], [-14.809, 0.0, 7.0], [-10.578, 0.0, 7.0], [-8.462, 4.385, 7.018], [-4.231, 4.385, 7.018], [0.0, 4.385, 7.018], [-12.694, 4.385, 7.018], [-8.462, 1.462, 7.018], [-4.231, 1.462, 7.018], [0.0, 1.462, 7.018], [-12.694, 1.462, 7.018]]}, "structure_after_dft": {"cell_A": [[0.0, 5.847, 0.0], [-16.925, 0.0, 0.0], [0.0, 0.0, 29.273]], "symbols": ["Se", "Se", "Pd", "Pd", "Se", "Se", "Se", "Se", "Pd", "Pd", "Se", "Se", "Se", "Se", "Pd", "Pd", "Se", "Se", "Ru", "Ru", "Ru", "Ru", "Ru", "Ru", "Ru", "Ru", "Al", "Al", "Al", "Al", "Al", "Al", "Al", "Al", "Ru", "Ru", "Ru", "Ru", "Ru", "Ru", "Ru", "Ru", "Al", "Al", "Al", "Al", "Al", "Al", "Al", "Al", "Ru", "Ru", "Ru", "Ru", "Ru", "Ru", "Ru", "Ru", "Al", "Al", "Al", "Al", "Al", "Al", "Al", "Al", "Ru", "Ru", "Ru", "Ru", "Ru", "Ru", "Ru", "Ru", "Al", "Al", "Al", "Al", "Al", "Al", "Al", "Al", "Ru", "Ru", "Ru", "Ru", "Ru", "Ru", "Ru", "Ru", "Al", "Al", "Al", "Al", "Al", "Al", "Al", "Al", "Ru", "Ru", "Ru", "Ru", "Ru", "Ru", "Ru", "Ru", "Al", "Al", "Al", "Al", "Al", "Al", "Al", "Al"], "positions_A": [[-13.411, -0.35, 19.909], [-11.975, 2.576, 19.887], [-10.949, 0.273, 19.676], [-6.468, 2.871, 19.728], [-9.087, 4.353, 19.666], [-8.614, 1.476, 19.764], [-6.07, 0.322, 22.229], [-6.058, 2.62, 22.226], [-6.53, 0.029, 19.746], [-1.928, 2.956, 19.75], [-4.531, 4.403, 19.719], [-3.929, 1.48, 19.721], [-2.41, -0.29, 22.226], [-2.379, 3.257, 22.234], [-1.996, -0.048, 19.728], [2.486, 3.186, 19.667], [0.161, 4.397, 19.763], [0.611, 1.427, 19.668], [-12.666, 2.876, 17.607], [-8.487, 2.925, 17.771], [-4.226, 2.93, 17.776], [0.058, 2.932, 17.795], [-12.725, -0.047, 17.632], [-8.52, 0.011, 17.795], [-4.235, 0.007, 17.776], [0.023, -0.0, 17.771], [-14.775, 4.394, 17.441], [-10.636, 4.371, 17.486], [-6.387, 4.389, 17.495], [-2.105, 4.381, 17.489], [-14.754, 1.446, 17.486], [-10.612, 1.47, 17.44], [-6.357, 1.458, 17.489], [-2.075, 1.466, 17.495], [-14.809, 2.923, 15.478], [-10.578, 2.923, 15.478], [-6.347, 2.923, 15.478], [-2.116, 2.923, 15.478], [-14.809, 0.0, 15.478], [-10.578, 0.0, 15.478], [-6.347, 0.0, 15.478], [-2.116, 0.0, 15.478], [0.0, 4.385, 15.47], [-12.694, 4.385, 15.47], [-8.462, 4.385, 15.47], [-4.231, 4.385, 15.47], [0.0, 1.462, 15.47], [-12.694, 1.462, 15.47], [-8.462, 1.462, 15.47], [-4.231, 1.462, 15.47], [0.0, 2.923, 13.361], [-12.694, 2.923, 13.361], [-8.462, 2.923, 13.361], [-4.231, 2.923, 13.361], [0.0, 0.0, 13.361], [-12.694, 0.0, 13.361], [-8.462, 0.0, 13.361], [-4.231, 0.0, 13.361], [-2.116, 4.385, 13.354], [-14.809, 4.385, 13.354], [-10.578, 4.385, 13.354], [-6.347, 4.385, 13.354], [-2.116, 1.462, 13.354], [-14.809, 1.462, 13.354], [-10.578, 1.462, 13.354], [-6.347, 1.462, 13.354], [-2.116, 2.923, 11.234], [-14.809, 2.923, 11.234], [-10.578, 2.923, 11.234], [-6.347, 2.923, 11.234], [-2.116, 0.0, 11.234], [-14.809, 0.0, 11.234], [-10.578, 0.0, 11.234], [-6.347, 0.0, 11.234], [-4.231, 4.385, 11.243], [0.0, 4.385, 11.243], [-12.694, 4.385, 11.243], [-8.462, 4.385, 11.243], [-4.231, 1.462, 11.243], [0.0, 1.462, 11.243], [-12.694, 1.462, 11.243], [-8.462, 1.462, 11.243], [-4.231, 2.923, 9.133], [0.0, 2.923, 9.133], [-12.694, 2.923, 9.133], [-8.462, 2.923, 9.133], [-4.231, 0.0, 9.133], [0.0, 0.0, 9.133], [-12.694, 0.0, 9.133], [-8.462, 0.0, 9.133], [-6.347, 4.385, 9.128], [-2.116, 4.385, 9.128], [-14.809, 4.385, 9.128], [-10.578, 4.385, 9.128], [-6.347, 1.462, 9.128], [-2.116, 1.462, 9.128], [-14.809, 1.462, 9.128], [-10.578, 1.462, 9.128], [-6.347, 2.923, 7.022], [-2.116, 2.923, 7.022], [-14.809, 2.923, 7.022], [-10.578, 2.923, 7.022], [-6.347, 0.0, 7.022], [-2.116, 0.0, 7.022], [-14.809, 0.0, 7.022], [-10.578, 0.0, 7.022], [-8.462, 4.385, 7.029], [-4.231, 4.385, 7.029], [0.0, 4.385, 7.029], [-12.694, 4.385, 7.029], [-8.462, 1.462, 7.029], [-4.231, 1.462, 7.029], [0.0, 1.462, 7.029], [-12.694, 1.462, 7.029]]}}], "notes_on_the_results": {"notes": ["a bond in the sheet has changed by over 10%, so the barriers only say where the free sheet's edges would lie"]}, "run_times": ["starting structure from the learned potential PET-MAD, 2 runs (98 to 114 atoms): 77 to 84 s each on 16 vCPUs (Intel Xeon).", "r²SCAN+rVV10 relaxation in our DFT code, 4 runs (98 to 114 atoms): 200 to 3,667 s each on 60 vCPUs (AMD EPYC).", "r²SCAN+rVV10 single point in our DFT code, 2 runs (98 to 114 atoms): 111 to 176 s each on 60 vCPUs (AMD EPYC).", "r²SCAN+rVV10 single points on the whole and its two parts in our DFT code, 2 runs (98 to 114 atoms): 144 to 193 s each on 60 vCPUs (AMD EPYC)."]}